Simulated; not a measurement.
{"formula": "La4Co2In5", "space_group": "P2/m", "property": "electric field gradients and quadrupole couplings", "method": {"name": "r²SCAN", "program": "dft", "known_error": "In our tests on 74 crystals, none a known magnet or with a U, 83 quadrupole couplings lay typically 10% from the measured ones, but small ones can be far off, and in four salts with nearly degenerate d orbitals Fe's Mössbauer splittings were mostly 1.6 to 3 times too large."}, "notes": ["The gradients are for atoms at rest. Vzz is the tensor's principal value of largest size. A coupling is the size of eQVzz/h, for the isotope's tabulated quadrupole moment Q (Stone, IAEA, INDC(NDS)-0833, 2021). A site's number counts its element's sites in the structure's order.", "Spin–orbit coupling is left out, which can move the gradients at and beside In. In our tests it moved some heavy elements' by next to nothing, and Bi's in Bi₂Se₃ by over half.", "The gradients are those of the magnetic state, whose order, uneven filling of the orbitals or slight distortion can give a site a gradient or an asymmetry that the structure's symmetry forbids. Where it makes a site's atoms differ, the largest is given. An NQR line leaves out the hyperfine field of that order, which would split it.", "The remaining notes are on the crystal's structure and ground state.", "r²SCAN puts the magnetic metals Cr, Fe and Co too low in energy beside many of their compounds, so one that has been made can seem unstable, most of all where that element is among its competing phases.", "r²SCAN can give a metal moments that are too large, or that the real one lacks, and can choose the wrong order."], "caution": "Some of these results are doubtful; see the notes after them.", "structure": {"cell": {"a": 7.983, "b": 3.723, "c": 9.977, "beta": 95.87}, "sites": [["La", "2m", 0.2624, 0, 0.5544], ["La", "2m", 0.3394, 0, 0.1506], ["Co", "2n", 0.4439, 0.5, 0.3834], ["In", "1b", 0, 0.5, 0], ["In", "2n", 0.0535, 0.5, 0.3045], ["In", "2n", 0.3083, 0.5, 0.8463]], "relaxed_in": "r²SCAN", "starting_structure": "a calculated one from the Alexandria database"}, "values": {"sites": {"La1": {"Vzz_1e21_V_per_m2": -3.95, "asymmetry": 0.66, "isotope": "139La", "quadrupole_coupling_size_MHz": 19.7, "highest_NQR_line_MHz": 4.02}, "La2": {"Vzz_1e21_V_per_m2": 6.07, "asymmetry": 0.61, "isotope": "139La", "quadrupole_coupling_size_MHz": 30.3, "highest_NQR_line_MHz": 6.23}, "Co": {"Vzz_1e21_V_per_m2": 4.11, "asymmetry": 0.71, "isotope": "59Co", "quadrupole_coupling_size_MHz": 41.7, "highest_NQR_line_MHz": 8.46}, "In1": {"Vzz_1e21_V_per_m2": -15.6, "asymmetry": 0.76, "Vzz_axis": "at 52° to its shortest bond (to In)", "isotope": "115In", "quadrupole_coupling_size_MHz": 291, "highest_NQR_line_MHz": 46.2}, "In2": {"Vzz_1e21_V_per_m2": -11.1, "asymmetry": 0.51, "Vzz_axis": "at 79° to its shortest bond (to In)", "isotope": "115In", "quadrupole_coupling_size_MHz": 207, "highest_NQR_line_MHz": 33.8}, "In3": {"Vzz_1e21_V_per_m2": -8.57, "asymmetry": 0.56, "Vzz_axis": "along c", "isotope": "115In", "quadrupole_coupling_size_MHz": 160, "highest_NQR_line_MHz": 26.0}}}, "ground_state": {"method": "r²SCAN", "program": "dft", "energy_above_hull_meV_per_atom": 167, "magnetic_order": "ferromagnetic", "kind_of_order_is_decided_in_this_method": false}, "notes_on_the_results": {"notes": ["By Löwdin's projections, In1's p orbital along the axis of Vzz holds 0.81 electrons, and the two across it 0.61 each on average; In2's p orbital along the axis of Vzz holds 0.81 electrons, and the two across it 0.65 each on average; In3's p orbital along the axis of Vzz holds 0.79 electrons, and the two across it 0.66 each on average. These counts move charge from anions to cations, so they compare only between sites with like neighbours, and to about 0.03 electron. In our tests an imbalance of under 0.2 electron followed the gradient poorly.", "At La1, La2 and Co, a coarser mesh of k-points may change the gradient by up to a quarter, or by 0.04 × 10²¹ V/m² where it is small.", "The remaining notes are on the crystal's structure and ground state.", "The magnetic order is undecided, since the lowest states are too close to rank with confidence."]}, "run_times": {"this_property": ["r²SCAN single point with electric field gradients, 2 runs (11 atoms, spin-polarised): 42 s (320 k-points) and 2.9 min (660 k-points) on 16 vCPUs.", "r²SCAN single point (11 atoms, 320 k-points, spin-polarised): 89 s on 16 vCPUs (AMD EPYC).", "Together these used 81 vCPU-minutes."]}}